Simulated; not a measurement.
{"formula": "HfMn5", "space_group": "F-43m", "property": "altermagnetism and spin splitting", "method": {"name": "r²SCAN", "program": "dft", "known_error": "Its classing of a given order agreed with a second analysis for all 137 antiferromagnets in our tests, so it is as sure as the calculated order and structure."}, "notes": ["These values belong to the calculated collinear order, which may well not be the real one, and another order would have others.", "The values leave out spin–orbit coupling.", "The remaining notes are on the crystal's structure and ground state.", "r²SCAN can give a metal moments that are too large, or that the real one lacks, and can choose the wrong order.", "r²SCAN's large moments on Mn made several metals' volumes over 5% too large in our tests."], "caution": "The crystal's structure or ground state is in some doubt; see the notes after the results.", "values": {"is_altermagnet": false, "largest_spin_moment_within_a_sphere_μB": 3.87}, "structure": {"cell": {"a": 7.019}, "sites": [["Hf", "4a", 0, 0, 0], ["Mn", "4c", 0.25, 0.25, 0.25], ["Mn", "16e", 0.6239, 0.6239, 0.6239]], "relaxed_in": "r²SCAN", "starting_structure": "a calculated one from the Alexandria database"}, "ground_state": {"method": "r²SCAN", "program": "dft", "energy_above_hull_meV_per_atom": 86, "magnetic_order": "antiferromagnetic", "kind_of_order_is_decided_in_this_method": false}, "notes_on_the_results": {"notes": ["In the calculated order, spins are opposed in 2/3 of the Mn2–Mn2 pairs at 2.46 Å and in none at 2.50 Å. An element's sites are numbered as they come in the structure. The real crystal's pattern can be another.", "It isn't an altermagnet, since a translation takes one spin's atoms to the other's, which makes the two spins' bands the same at every k-point. None of the orders that were searched is one.", "The remaining notes are on the crystal's structure and ground state.", "The magnetic order is undecided, since the lowest states are too close to rank with confidence.", "In its magnetic order, a distortion strains the crystal by up to 2.1% and shifts atoms by up to 0.02 Å, which is averaged out in the structure that is given."]}}